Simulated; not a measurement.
{"material": "amorphous SiO₂/largely crystalline HfO₂ with an oxide layer of 50% Gd and 50% Ti", "family": "dipole layers between amorphous silica and largely crystalline hafnia", "design": {"dopant": "Gd", "codopant": "Ti", "share": 50}, "added_cations_1e14_per_cm2": {"Gd": 3.63, "Ti": 3.63}, "method": "Learned potentials made this structure. NEP89 quenched the two films, and PET-MAD relaxed them, and then, with every mass set to 25 u, melted the middle of the stack at 5000 K, held it at 3200 K for 4.5 ps, cooled it to 1400 K in 9 ps and then to 100 K, and relaxed it. r²SCAN in VASP at 420 eV (PAW, Γ point, dipole correction) then relaxed it for up to 12 steps, towards 0.12 eV/Å. Atoms tagged 0 stayed where the potentials put them, and those tagged 2 moved as one body. A threshold shift is the vacuum step of a blank, which is the same stack with a layer of HfO₂, less this stack's. The learned potential is poor for open 4f shells, so it melted Y in place of Gd, and only the DFT relaxation tells the two apart. There Gd is trivalent, with its 4f electrons held in the core, so their levels are left out of the gap. Our DFT code has no PAW file of Eu, Gd or Yb with 4f in the core, so VASP calculated these cells. The undoped ones are our DFT code's.", "check_against_measurements": "This method missed its check: for six elements, differences between mean shifts were 0.32 V off, where 0.25 was allowed and predicting no change gives 0.44. That supports a large change's direction, and not its size. The other quantities are unchecked. Measured with Gd alone, in other stacks: about −0.35 V from a cap of unknown dose, though +0.11 V without the gate's silicon overlayer (Caraveo-Frescas et al., Applied Physics Letters, 2012). Measured with Ti alone, in other stacks: about +0.25 V for 1 nm of its oxide (Maeng et al., Applied Physics Letters 96, 082905, 2010).", "limits": "There is no silicon channel, gate metal or fixed charge, and the layer was put at the interface by hand. The potentials have no explicit long-range electrostatics. PET-MAD's energies favour large dipoles more than r²SCAN's do, so it probably exaggerates differences between layers. The slab's free faces can set its gap. The melt's height is fixed by an assumed volume for each oxide, which the added thickness mostly repeats.", "note": "This is one small glass. Its step scatters from glass to glass by 0.6 to 1.2 V, depending on the layer, so only the mean of many is a prediction. A state's shares are of its weight inside VASP's PAW spheres, and another division would give other shares.", "zero_of_the_shifts": "The blank only adds HfO₂ to HfO₂, which should shift nothing, yet its vacuum step lies 0.26 ± 0.05 V from that of the stack with no layer, for an unknown cause. So the zero of these shifts is unsure by about that much, and those from the blank were mostly more negative than the measured ones.", "threshold_shift_of_all_cells_V": {"mean": -0.309, "standard_error": 0.072, "cells": 126, "mean_from_the_stack_with_no_layer": -0.04}, "r2SCAN": {"vacuum_step_hafnia_less_silica_eV": -0.52, "slab_gap_eV": 3.361, "highest_filled_state_shares": {"Si": 0.0, "O": 0.9, "Hf": 0.05, "Gd": 0.04, "Ti": 0.01}, "lowest_empty_state_shares": {"Si": 0.0, "O": 0.07, "Hf": 0.05, "Gd": 0.0, "Ti": 0.88}, "threshold_shift_V": -1.572, "largest_force_left_eV_per_angstrom": 0.147, "dopants": {"Gd": {"effective_coordination_number": 5.18, "oxygen_bond_angstrom": 2.317, "share_of_its_oxygens_on_Si": 0.47, "share_of_its_oxygens_on_Hf": 0.24}, "Ti": {"effective_coordination_number": 4.05, "oxygen_bond_angstrom": 1.847, "share_of_its_oxygens_on_Si": 0.13, "share_of_its_oxygens_on_Hf": 0.53}}, "Si_O_Si_bridges": 45, "oxygens_on_one_Si": 6, "O_O_bonds": 0}, "structure_from_the_learned_potentials": {"cell_angstrom": [10.5, 10.5, 29.0], "elements": "Si O Si Si Si O O O O Si O O Si O O O O O Si O O Si O O Si Si O Si O Si O O O O Si O O Si O Si O O O Si Si O Si Si Si O Si O O O Si O O O O O O O O Si O O O O O Si O O O Hf Hf Hf Hf Hf Hf O Hf O Hf O O O O O Hf Hf O O O O Hf O O O Hf O O O O O Hf O O O O Hf Hf Hf Hf O O O O O O O O Hf O Hf O O O Hf O O O O Hf O O O O Hf O Hf O O Hf O O O O O Gd Gd O Gd O O Ti Ti O O O O O O O Ti Gd Ti", "tags": "1111011000111011111000110010011000100100011110010011110001100100001101111212212111112121222112222111121212112122121122111121122111221122222212221111111111111111111111", "positions_angstrom": [[8.984, 8.519, 11.785], [8.885, 10.1, 11.924], [6.138, 7.712, 11.667], [2.117, 6.991, 9.429], [8.864, 7.868, 6.336], [0.322, 1.406, 11.883], [1.142, 5.67, 9.63], [5.533, 2.681, 6.674], [7.373, 4.471, 6.034], [2.384, 2.802, 8.889], [2.303, 8.515, 13.423], [9.395, 4.191, 10.208], [5.063, 4.715, 11.701], [10.433, 10.126, 8.565], [4.483, 10.306, 10.674], [8.968, 1.204, 9.814], [9.005, 8.106, 10.212], [3.342, 1.809, 9.749], [7.801, 7.485, 9.347], [9.747, 3.645, 5.385], [7.304, 3.575, 8.478], [9.928, 2.061, 5.765], [5.48, 6.3, 12.202], [10.332, 7.932, 12.406], [4.35, 5.27, 8.794], [6.373, 3.944, 7.184], [2.074, 7.593, 10.947], [0.784, 9.171, 7.553], [3.167, 4.187, 8.675], [0.757, 4.765, 13.563], [0.73, 4.311, 11.97], [6.188, 0.344, 5.655], [8.029, 0.079, 7.5], [1.421, 7.861, 8.238], [0.469, 4.418, 10.397], [2.064, 2.247, 7.426], [4.922, 0.519, 8.008], [6.613, 2.148, 11.696], [10.311, 8.581, 6.416], [8.949, 4.845, 6.167], [3.718, 6.763, 8.873], [1.467, 6.243, 13.424], [8.856, 1.035, 20.085], [8.454, 4.588, 8.984], [4.761, 0.975, 9.586], [1.906, 10.106, 6.869], [2.13, 1.106, 6.293], [9.339, 1.088, 11.419], [5.07, 1.144, 6.508], [5.334, 5.141, 7.525], [4.741, 10.405, 12.305], [5.235, 8.808, 12.528], [6.005, 1.848, 10.168], [7.69, 5.9, 9.483], [7.746, 10.481, 5.895], [3.649, 1.097, 5.709], [9.071, 6.394, 5.661], [5.192, 4.932, 10.101], [6.233, 3.666, 12.125], [9.815, 1.931, 7.394], [0.899, 1.515, 5.294], [0.163, 3.414, 18.066], [9.45, 4.824, 7.724], [9.256, 0.728, 8.333], [8.181, 7.773, 7.821], [7.981, 8.925, 5.455], [3.672, 4.062, 12.101], [8.195, 2.101, 11.968], [8.751, 1.072, 5.178], [1.422, 7.616, 12.472], [6.392, 7.974, 10.079], [1.149, 3.04, 9.859], [9.818, 4.746, 14.225], [7.112, 9.151, 23.393], [5.298, 7.666, 18.661], [8.862, 6.567, 22.294], [5.359, 1.316, 22.292], [3.622, 4.901, 19.664], [5.359, 6.565, 22.295], [4.879, 2.219, 16.136], [7.15, 5.117, 19.715], [5.314, 1.086, 20.072], [8.93, 2.317, 17.937], [1.832, 3.688, 14.128], [1.858, 10.446, 23.763], [2.146, 2.165, 16.316], [0.114, 5.159, 21.815], [2.053, 6.285, 20.17], [0.111, 9.154, 23.394], [1.859, 6.566, 22.299], [0.107, 10.408, 21.81], [1.804, 9.0, 19.988], [3.589, 0.886, 18.108], [3.608, 10.403, 21.808], [0.11, 3.902, 23.396], [7.111, 2.428, 22.004], [1.858, 2.752, 23.819], [5.336, 6.264, 20.222], [9.054, 7.402, 18.142], [1.85, 1.045, 20.107], [8.88, 6.275, 20.155], [8.861, 8.003, 23.821], [8.11, 3.581, 16.699], [5.359, 10.444, 23.765], [7.065, 10.301, 19.681], [0.111, 7.684, 22.004], [0.23, 6.266, 18.452], [7.054, 6.574, 18.284], [8.858, 10.445, 23.769], [3.54, 10.137, 19.744], [8.861, 1.316, 22.294], [3.61, 9.152, 23.392], [0.051, 10.098, 19.742], [1.86, 8.006, 23.822], [3.509, 3.581, 18.012], [4.02, 8.673, 15.461], [7.112, 10.402, 21.808], [3.609, 7.678, 22.007], [3.609, 8.766, 18.227], [8.728, 9.04, 19.546], [3.951, 6.055, 14.94], [5.188, 2.193, 18.137], [0.11, 2.436, 22.001], [1.847, 2.294, 18.326], [8.817, 8.862, 16.559], [7.111, 7.678, 22.005], [8.857, 5.194, 23.766], [1.958, 7.488, 18.46], [3.532, 0.585, 13.164], [6.929, 5.743, 14.951], [5.36, 2.752, 23.818], [3.606, 5.151, 21.812], [0.052, 4.758, 19.689], [5.613, 3.832, 19.308], [7.108, 5.152, 21.81], [3.609, 2.429, 22.005], [5.358, 5.193, 23.768], [3.609, 3.9, 23.396], [8.862, 2.753, 23.821], [1.857, 1.318, 22.29], [3.755, 6.268, 18.198], [5.36, 8.003, 23.819], [7.11, 3.9, 23.394], [1.86, 5.195, 23.775], [8.647, 3.769, 19.501], [6.579, 9.552, 15.099], [1.766, 7.144, 16.44], [0.192, 0.838, 18.095], [3.33, 0.362, 15.693], [2.212, 2.349, 12.323], [7.612, 7.823, 12.406], [3.438, 3.894, 15.759], [8.934, 0.854, 16.302], [5.986, 0.92, 12.56], [8.44, 5.002, 15.521], [2.74, 7.445, 15.013], [6.514, 9.216, 17.897], [0.283, 8.796, 18.044], [1.871, 3.767, 19.878], [9.096, 6.262, 16.521], [1.255, 10.072, 15.615], [5.366, 9.014, 20.133], [7.039, 1.203, 18.048], [10.359, 10.082, 16.62], [5.762, 7.475, 14.619], [7.439, 10.098, 16.476]]}, "structure_after_r2SCAN": {"cell_angstrom": [10.5, 10.5, 29.0], "elements": "Si O Si Si Si O O O O Si O O Si O O O O O Si O O Si O O Si Si O Si O Si O O O O Si O O Si O Si O O O Si Si O Si Si Si O Si O O O Si O O O O O O O O Si O O O O O Si O O O Hf Hf Hf Hf Hf Hf O Hf O Hf O O O O O Hf Hf O O O O Hf O O O Hf O O O O O Hf O O O O Hf Hf Hf Hf O O O O O O O O Hf O Hf O O O Hf O O O O Hf O O O O Hf O Hf O O Hf O O O O O Gd Gd O Gd O O Ti Ti O O O O O O O Ti Gd Ti", "tags": "1111011000111011111000110010011000100100011110010011110001100100001101111212212111112121222112222111121212112122121122111121122111221122222212221111111111111111111111", "positions_angstrom": [[9.027, 8.537, 11.784], [8.879, 10.115, 11.909], [6.178, 7.722, 11.645], [2.12, 6.986, 9.418], [8.864, 7.868, 6.336], [0.322, 1.423, 11.871], [1.144, 5.665, 9.611], [5.533, 2.681, 6.674], [7.373, 4.471, 6.034], [2.384, 2.802, 8.889], [2.414, 8.554, 13.351], [9.405, 4.185, 10.213], [5.085, 4.735, 11.68], [10.433, 10.126, 8.565], [4.504, 10.306, 10.662], [8.953, 1.204, 9.81], [9.045, 8.097, 10.215], [3.348, 1.808, 9.739], [7.835, 7.486, 9.35], [9.747, 3.645, 5.385], [7.304, 3.575, 8.478], [9.928, 2.061, 5.765], [5.544, 6.304, 12.162], [10.391, 7.998, 12.411], [4.35, 5.27, 8.794], [6.373, 3.944, 7.184], [2.085, 7.592, 10.926], [0.784, 9.171, 7.553], [3.167, 4.187, 8.675], [0.84, 4.794, 13.549], [0.776, 4.342, 11.957], [6.188, 0.344, 5.655], [8.029, 0.079, 7.5], [1.421, 7.861, 8.238], [0.481, 4.416, 10.393], [2.064, 2.247, 7.426], [4.922, 0.519, 8.008], [6.628, 2.166, 11.69], [10.311, 8.581, 6.416], [8.949, 4.845, 6.167], [3.718, 6.763, 8.873], [1.516, 6.282, 13.404], [9.112, 1.095, 19.97], [8.462, 4.58, 8.992], [4.769, 0.984, 9.583], [1.906, 10.106, 6.869], [2.13, 1.106, 6.293], [9.337, 1.107, 11.417], [5.07, 1.144, 6.508], [5.334, 5.141, 7.525], [4.784, 10.401, 12.288], [5.293, 8.82, 12.498], [6.001, 1.875, 10.164], [7.714, 5.903, 9.488], [7.746, 10.481, 5.895], [3.649, 1.097, 5.709], [9.071, 6.394, 5.661], [5.223, 4.938, 10.08], [6.232, 3.673, 12.133], [9.815, 1.931, 7.394], [0.899, 1.515, 5.294], [0.389, 3.422, 18.028], [9.45, 4.824, 7.724], [9.256, 0.728, 8.333], [8.181, 7.773, 7.821], [7.981, 8.925, 5.455], [3.68, 4.096, 12.045], [8.21, 2.138, 11.958], [8.751, 1.072, 5.178], [1.477, 7.647, 12.461], [6.434, 8.001, 10.064], [1.146, 3.034, 9.849], [9.895, 4.735, 14.197], [7.375, 9.186, 23.292], [5.543, 7.707, 18.586], [9.125, 6.602, 22.193], [5.623, 1.35, 22.19], [3.872, 4.966, 19.583], [5.623, 6.6, 22.194], [5.128, 2.305, 16.081], [7.398, 5.17, 19.633], [5.568, 1.134, 19.987], [9.182, 2.308, 17.966], [1.921, 3.729, 14.111], [2.122, 10.481, 23.662], [2.375, 2.213, 16.28], [0.378, 5.194, 21.714], [2.36, 6.361, 20.083], [0.374, 9.189, 23.293], [2.123, 6.6, 22.198], [0.371, 10.443, 21.709], [2.057, 9.058, 19.887], [3.857, 0.944, 18.042], [3.872, 10.438, 21.706], [0.374, 3.937, 23.295], [7.375, 2.464, 21.903], [2.122, 2.787, 23.718], [5.588, 6.311, 20.132], [9.313, 7.434, 18.076], [2.121, 1.095, 20.029], [9.127, 6.321, 20.062], [9.125, 8.038, 23.72], [8.268, 3.575, 16.769], [5.623, 10.479, 23.663], [7.297, 10.323, 19.596], [0.375, 7.719, 21.903], [0.494, 6.317, 18.41], [7.3, 6.651, 18.229], [9.122, 10.48, 23.667], [3.797, 10.184, 19.66], [9.125, 1.351, 22.192], [3.874, 9.187, 23.291], [0.306, 10.122, 19.661], [2.124, 8.04, 23.721], [3.762, 3.615, 17.974], [4.245, 8.691, 15.387], [7.376, 10.437, 21.707], [3.873, 7.713, 21.905], [3.86, 8.818, 18.152], [8.971, 9.101, 19.457], [4.121, 6.11, 14.784], [5.453, 2.26, 18.072], [0.374, 2.471, 21.9], [2.097, 2.342, 18.283], [9.04, 8.894, 16.486], [7.375, 7.713, 21.904], [9.121, 5.229, 23.664], [2.213, 7.537, 18.382], [3.608, 0.602, 13.164], [7.045, 5.674, 15.025], [5.624, 2.787, 23.717], [3.87, 5.186, 21.711], [0.28, 4.793, 19.611], [5.876, 3.892, 19.222], [7.372, 5.187, 21.709], [3.873, 2.464, 21.903], [5.622, 5.228, 23.667], [3.873, 3.935, 23.294], [9.126, 2.788, 23.72], [2.121, 1.352, 22.189], [4.022, 6.308, 18.096], [5.624, 8.038, 23.718], [7.374, 3.935, 23.292], [2.124, 5.23, 23.674], [8.893, 3.824, 19.456], [6.78, 9.631, 15.026], [2.0, 7.168, 16.385], [0.461, 0.863, 18.038], [3.622, 0.401, 15.683], [2.249, 2.334, 12.342], [7.656, 7.817, 12.4], [3.646, 3.964, 15.717], [9.182, 0.908, 16.268], [6.036, 0.909, 12.529], [8.585, 4.956, 15.563], [2.931, 7.505, 14.926], [6.738, 9.257, 17.813], [0.518, 8.821, 17.973], [2.112, 3.844, 19.789], [9.301, 6.25, 16.506], [1.518, 10.108, 15.576], [5.622, 9.06, 20.047], [7.273, 1.217, 17.988], [10.591, 10.118, 16.558], [5.988, 7.482, 14.584], [7.666, 10.161, 16.411]]}, "run_times": ["melt and quench of 2 cells with the learned potential PET-MAD, 64 runs (166 atoms): 3,699 to 5,642 s each on 4 vCPUs (AMD EPYC).", "r²SCAN relaxation in VASP, 128 runs (166 atoms): 1,316 to 18,866 s each on 16 vCPUs (AMD EPYC, Intel Xeon).", "HSE06 single point in VASP, 4 runs (166 atoms): 1,279 to 2,992 s each on 16 vCPUs (AMD EPYC, Intel Xeon)."]}